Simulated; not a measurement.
{"formula": "V4GaC3", "space_group": "P6_3/mmc", "property": "electric field gradients and quadrupole couplings", "method": {"name": "r²SCAN", "program": "dft", "known_error": "In our tests on 74 crystals, 83 quadrupole couplings of various elements lay typically 10% from the measured ones, and within 25% four times in five, though small ones can be far off."}, "notes": ["The gradients are for atoms at rest. Vzz is the tensor's principal value of largest size. A coupling is the size of eQVzz/h, for the isotope's tabulated quadrupole moment Q (Stone, IAEA, INDC(NDS)-0833, 2021). A site's number counts its element's sites in the structure's order."], "structure": {"cell": {"a": 2.916, "c": 22.451}, "sites": [["V", "4e", 0, 0, 0.1557], ["V", "4f", "1/3", "2/3", 0.0549], ["Ga", "2c", "1/3", "2/3", 0.25], ["C", "2a", 0, 0, 0], ["C", "4f", "1/3", "2/3", 0.6088]], "relaxed_in": "r²SCAN", "starting_structure": "a calculated one, made by putting other elements into a structure from the Materials Project or the Crystallography Open Database and relaxing it with the learned potential PET-OMat"}, "values": {"sites": {"V1": {"Vzz_1e21_V_per_m2": 1.71, "asymmetry": 0.0, "isotope": "51V", "quadrupole_coupling_size_MHz": 2.16, "highest_NQR_line_MHz": 0.462}, "V2": {"Vzz_1e21_V_per_m2": -0.9, "asymmetry": 0.0, "isotope": "51V", "quadrupole_coupling_size_MHz": 1.13, "highest_NQR_line_MHz": 0.242}, "Ga": {"Vzz_1e21_V_per_m2": -12.9, "asymmetry": 0.0, "Vzz_axis": "along c", "isotope": "69Ga", "quadrupole_coupling_size_MHz": 53.3, "highest_NQR_line_MHz": 26.7}, "C1": {"Vzz_1e21_V_per_m2": -0.34, "asymmetry": 0.0}, "C2": {"Vzz_1e21_V_per_m2": 0.15, "asymmetry": 0.0}}}, "ground_state": {"method": "r²SCAN", "program": "dft", "energy_above_hull_meV_per_atom": 0, "magnetic_order": "none"}, "notes_on_the_results": {"notes": ["By Löwdin's projections, Ga's p orbital along the axis of Vzz holds 1.02 electrons, and the two across it 0.67 each on average. These counts move charge from anions to cations, so they compare only between sites with like neighbours, and to about 0.03 electron. In our tests such counts followed large changes of a gradient, but not always those of about 10%.", "At V1, V2, C1 and C2, a coarser mesh of k-points may change the gradient by up to a quarter, or by 0.04 × 10²¹ V/m² where it is small."]}, "run_times": {"this_property": ["r²SCAN single point with electric field gradients (16 atoms, 1,452 k-points): 9 s on 16 vCPUs (AMD EPYC).", "r²SCAN single point with electric field gradients (16 atoms, 867 k-points): 19 s on 4 vCPUs (AMD EPYC).", "r²SCAN single point (16 atoms, 867 k-points): 26 s on 4 vCPUs (AMD EPYC).", "Together these used 5.4 vCPU-minutes."]}}